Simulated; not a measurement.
{"formula": "NaGeTaO5", "space_group": "C2/c", "property": "relaxed structure and formation energy", "method": {"name": "r²SCAN", "program": "dft", "known_error": "On oxides and halides in our tests, it missed measured formation enthalpies by 0.07 eV per atom and volumes by 1% on average. Its competing phases and elements may have used any of our builds. Put on one zero, their energies agreed within 0.13 meV per atom in nine of ten, but about one magnetic run in fifty ended in another state."}, "notes": ["A learned potential took the relaxation's first steps, and DFT finished it. No distortion of lower symmetry was looked for, except any that an order of spins or orbitals brings, so the crystal may be unstable against one.", "The values with spin–orbit coupling rest on a further run, with no atom moved. All the others leave it out.", "The hull is built from a list of measured and predicted phases of these elements, in the same method. Most of those were relaxed by a learned potential and then loosely by DFT, which in a few left the potential's cell as it was.", "In our tests the cohesive energies of 22 transition metals missed by 0.4 eV per atom on average, and a compound carries its elements' errors in proportion.", "A label such as O1 counts that element's sites, in the structure's order.", "The formation energy is relative to bcc Na, diamond Ge, bcc Ta and O₂ molecules.", "In a wide-gap oxide of Ti, V, Nb, Ta, Mo or W, the gap in r²SCAN is typically 0 to 15% below the measured edge of absorption, by our tests."], "values": {"formation_energy_eV_per_atom": -2.503, "energy_above_hull_meV_per_atom": 0, "cohesive_energy_eV_per_atom": 5.89, "band_gap_eV": 4.06, "gap_is_direct": true, "least_direct_gap_eV": 4.06, "density_g_per_cm3": 5.77, "volume_Å3_per_atom": 12.83, "magnetic_order": "none", "formation_energy_with_spin_orbit_eV_per_atom": -2.501, "band_gap_with_spin_orbit_eV": 4.03, "least_direct_gap_with_spin_orbit_eV": 4.03, "dimensions_of_bonding": 3, "is_polar": false, "nearest_neighbours_Å": {"Ge–O": 1.75, "Ta–O": 1.95, "Na–O": 2.32}, "neighbours": {"Na": "7 O at 2.32 to 2.70 Å", "Ge": "4 O at 1.75 Å [GeO₄ tetrahedron, angles 103 to 112°]", "Ta": "6 O (2 at 1.95, 2 at 1.98 and 2 at 2.01 Å) [TaO₆ octahedron]", "O1": "2 Ta at 1.95 Å (145° apart) and 1 Na at 2.32 Å", "O2": "1 Ge at 1.75 Å, 1 Ta at 2.01 Å (Ge–O–Ta 128°) and 2 Na at 2.52 and 2.70 Å", "O3": "1 Ge at 1.75 Å, 1 Ta at 1.98 Å (Ge–O–Ta 143°) and 1 Na at 2.50 Å"}, "shortest_distances_of_other_pairs_Å": {"Na–Ge": 3.17, "Ge–Ta": 3.38, "Na–Ta": 3.45, "Ta–Ta": 3.71}, "lowest_mixture_of_other_formulas": [{"formula": "NaTaO3", "space_group": "Pnma", "share_of_atoms": 0.625, "formation_energy_eV_per_atom": -2.898, "structure_is_from": "the Materials Project"}, {"formula": "GeO2", "space_group": "P4_2/mnm", "share_of_atoms": 0.375, "formation_energy_eV_per_atom": -1.818, "structure_is_from": "the Materials Project"}], "energy_above_that_mixture_meV_per_atom": -10}, "measured": ["Measured at 295 K: a = 6.854 Å, b = 8.933 Å, c = 7.418 Å and β = 114.86° (Malcherek, Acta Crystallographica B, 2007; COD 2102920). The relaxed volume is 0.4% smaller. In the measured cell, the relaxed fractional coordinates put every atom within 0.01 Å of its measured place.", "Measured: volume 12.84 Å³/atom (diffraction).", "Measured: volume 12.75 Å³/atom (diffraction)."], "structure": {"cell": {"a": 6.851, "b": 8.914, "c": 7.412, "beta": 114.89}, "sites": [["Na", "4e", 0, 0.3264, 0.25], ["Ge", "4e", 0, 0.6823, 0.25], ["Ta", "4a", 0, 0, 0], ["O", "4e", 0, 0.0665, 0.25], ["O", "8f", 0.0976, 0.2058, 0.6118], ["O", "8f", 0.1957, 0.4391, 0.911]], "relaxed_in": "r²SCAN", "before_relaxation": {"source": "a measured one from the Crystallography Open Database", "space_group": "C2/c", "cell": {"a": 6.854, "b": 8.933, "c": 7.418, "beta": 114.86}, "sites": [["Na", "4e", 0, 0.3259, 0.25], ["Ge", "4e", 0, 0.6824, 0.25], ["Ta", "4a", 0, 0, 0], ["O", "4e", 0, 0.0663, 0.25], ["O", "8f", 0.0977, 0.2053, 0.6124], ["O", "8f", 0.1957, 0.4383, 0.9112]]}}, "notes_on_the_results": {"notes": ["Through its 7 O, Na shares edges with 2 Na, 1 Ge and 4 Ta, and corners with 4 Ge. Through its 4 O, Ge shares an edge with 1 Na, and corners with 4 Na and 4 Ta. Through its 6 O, Ta shares edges with 4 Na, and corners with 4 Ge and 2 Ta (Ta–O–Ta 145°).", "Another structure of this formula, a measured one (COD 2102919) in space group P2_1/c, is level with the crystal, and has nearly the same volume.", "The relaxed crystal is itself among the listed phases, one from the Materials Project, and the Materials Project or the COD lists a sample in its space group.", "No moments survive from a start with parallel spins.", "The band gap is direct, at Γ. The valence bands are as high at a point near k = (0.25, 0, −0.19), to within 0.01 eV. Here k is in the reciprocal axes of the conventional cell."]}, "run_times": {"relaxation_and_ground_state": ["r²SCAN single point, 3 runs (16 atoms): from 7 s (30 k-points) to 18 s (180 k-points) on 4 vCPUs, summing to 38 s.", "r²SCAN relaxation (16 atoms, 48 k-points, 5 steps): 11 s on 4 vCPUs (Intel Xeon 6975P-C).", "r²SCAN single point with band energies (16 atoms, 48 k-points, bands at 107 k-points): 8 s on 16 vCPUs (AMD EPYC).", "r²SCAN single point with band energies (16 atoms, 48 k-points, bands at 6 k-points): 8 s on 4 vCPUs (AMD EPYC).", "r²SCAN+SOC single point with band energies (16 atoms, 30 k-points, bands at 12 k-points): 8 s on 16 vCPUs (AMD EPYC).", "Together these used 8.1 vCPU-minutes."]}}